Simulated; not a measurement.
{"formula": "Ta6VW", "space_group": "Cmmm", "property": "orbital make-up of the electronic states", "method": {"name": "r²SCAN, with Löwdin's projections of the states", "program": "our DFT code", "known_error": "In our tests on 61 crystals, our DFT code and VASP agreed within 0.05 eV on a centre and 1 point on a share nine times in ten, but another choice of orbitals often changes a share by 10 to 60% of itself, and typically moves a centre by 0.1 eV, or by 0.3 for an early metal's d and 0.7 for a metal's p."}, "notes": ["Our DFT code projects the states on free atoms' orbitals, made orthogonal by Löwdin's method, and our own script averages over energy, so counts and shares are approximate.", "A shell's centre is the mean energy of the middle 80% of its filled states, over all its element's atoms, and its marks are the means around their 10% and 90% points. Its count includes its share of the bonds, so a formally empty shell has one too.", "Energies are from the Fermi level, and states are counted down to −17 eV. A shell may have gaps between its marks, so its centre is a mean and needn't be a level. Weight in a distant band can pull a mark far out, and the centre too.", "Densities of states are of both spins, and are converged to about 5%, except beside narrow peaks and in dips. Those at the Fermi level are averaged over about 0.1 eV, so beside a steep edge they take in its tail.", "The rest of the states lies in shells that aren't named, such as most elements' outer s, or in no orbital, as between the atoms. Most metals' empty p shells aren't projected on, so their neighbours' counts and shares take in part of that weight.", "These states are calculated without spin–orbit coupling, which would split Ta 5d and W 5d.", "The remaining notes are on the crystal's structure and ground state.", "r²SCAN can give a metal moments that are too large, or that the real one lacks, and can choose the wrong order."], "values": {"filled_shells": {"Ta 5d": {"electrons_per_atom": 4.1, "centre_eV": -1.84, "lower_mark_eV": -3.9, "upper_mark_eV": -0.4}, "V 3d": {"electrons_per_atom": 3.8, "centre_eV": -1.44, "lower_mark_eV": -3.3, "upper_mark_eV": -0.4}, "W 5d": {"electrons_per_atom": 5.0, "centre_eV": -1.92, "lower_mark_eV": -3.8, "upper_mark_eV": -0.5}}, "states_at_the_fermi_level_per_eV_per_atom": 1.0, "mean_states_per_eV_per_atom_in_ranges_from_the_fermi_level": {"−1.5 to 0 eV": 1.41, "−0.3 to 0 eV": 1.24, "0 to 0.3 eV": 0.87, "0 to 1.5 eV": 0.57}, "shares_at_the_fermi_level_percent": {"Ta 5d": 64, "V 3d": 12, "W 5d": 8, "the rest": 16}, "states_at_the_fermi_level_per_eV_per_atom_of_its_element": {"Ta 5d": 0.85, "V 3d": 0.96, "W 5d": 0.66}}, "structure": {"cell": {"a": 6.517, "b": 9.237, "c": 4.601}, "sites": [["Ta", "4e", 0.25, 0.25, 0], ["Ta", "4h", 0.2531, 0, 0.5], ["Ta", "4j", 0, 0.2468, 0.5], ["V", "2a", 0, 0, 0], ["W", "2b", 0.5, 0, 0]], "relaxed_in": "r²SCAN", "starting_structure": "a calculated one from the Alexandria database"}, "ground_state": {"method": "r²SCAN", "program": "our DFT code", "energy_above_hull_meV_per_atom": 58, "magnetic_order": "antiferromagnetic"}, "notes_on_the_results": {"notes": ["Within 1.5 eV of the Fermi level the density of states, per eV and atom and averaged over about 0.1 eV, is highest (1.67) at the lower end of that range. Within 1.5 eV of the Fermi level it is lowest (0.30) at +1.20 eV."]}, "run_times": {"this_property": ["Our DFT code, r²SCAN single point with density of states (16 atoms, 224 k-points, 1,176-point k-mesh for the density of states, spin-polarised): 1.9 min on 16 vCPUs (AMD EPYC)."]}}